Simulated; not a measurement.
{"step": "cyclo[CH(Si)CHCHCHCH]* → (Cp)* + Si*", "abbreviations": {"Cp": "cyclopentadienyl, C5H5"}, "face": "tetragonal MoSi₂(110)", "about": "Part of a network of reactions for the thermal atomic layer deposition of MoSi2 on itself. The slab was cut from the crystal at rev-vdW-DF2's lattice (a = 3.215, c = 7.867 Å), and is 6.8 Å thick, with its lowest 50% of atoms held and Mo and Si outermost. In rev-vdW-DF2 its surface energy is 8% above that of the lowest face that was tried, (112), at chemical potentials midway between those of the film's equilibria with its two neighbouring solids. In rev-vdW-DF2's tests of this slab with Cl, CO and an adatom, a finer k-mesh than the energies' moved an energy of adsorption by up to 0.005 eV (0.2%), a wider cell (where the site was the same) by 0.007 eV (0.3%), and more held layers by 0.04 eV (2.1%), where the percentages are of those energies' mean size. The film is taken to be this form of the crystal, though it may grow in another, or be amorphous.", "method": "Plane-wave PAW DFT in our DFT code. rev-vdW-DF2 made the structures and vibrations, from starts that learned potentials proposed, and r²SCAN+rVV10, optB88-vdW and RPBE are single points on those structures. optB88-vdW is close kin to rev-vdW-DF2, so their agreement shows little, and RPBE has no dispersion, so it binds large fragments too weakly. A star marks what is adsorbed. Each fragment is alone in its cell on a clean face, where a film that grows is crowded and rough. Energies are electronic, with no zero-point energy unless they say so. The slab is Mo28Si56, with its lowest 42 atoms held, in a cell of 1.25 nm² by 25 Å, with a dipole correction. Its k-mesh is 2×2 shifted for structures and 3×3 for energies, which are extrapolated from a Gaussian smearing of 0.2 eV. Each energy had a search for lower electronic states. rev-vdW-DF2's also tested for a magnet, and the other methods have spin only where it found one. Wavenumbers are with the slab held still, so by the reduced mass the stretch of a bond to one of its atoms is too low, by up to about half where that atom is much the lighter. Reactants and products are each at their lowest found, and apart, from runs that aren't among those timed here. Atoms count as bonded within 1.22 times the sum of their covalent radii plus 0.1 Å, and hollows of different stacking aren't told apart.", "search": "The learned potential PET-MAD began 18 scans and 40 guesses with the bonds half made, and refined the lowest, which it also tried at 24 other places. Another learned potential climbed from 32 copies of the lowest tops. DFT tried 2 of the lowest paths, and a lower one may exist. Moves between sites and conformers are taken to be faster than the step. One calculator jumped between all these structures, which is the likely cause of any warning on its trajectory's energy.", "known_errors": ["Against 15 barriers of small molecules on Ru, Rh, Ir and NiAl, derived from measurements (three are those of functionals that match molecular beams, one of them RPBE), the mean absolute error was 0.41 eV (46% of the mean size) in rev-vdW-DF2, 0.50 (55%) in r²SCAN+rVV10, 0.35 (39%) in optB88-vdW and 0.16 (18%) in RPBE. On average rev-vdW-DF2 put the 7 from the gas 0.56 eV (77%) too low, the 5 splittings on the surface 0.29 eV (31%) too low and the 3 recombinations 0.28 eV (22%) too high. In rev-vdW-DF2, 29 differences between them of over 0.2 eV (0.87 on average) were 58% off, and 86% had the right sign. So rev-vdW-DF2 missed our pass mark (0.2 eV and 25%, with differences under 50% off and 85% right in sign). RPBE met it. Trends between faces are barely tested. No measured case had a halogen, a precursor or a large ligand, or was on Mo or a silicide.", "A random 162 steps were searched again on PET-MAD alone, about three times as hard and from another seed. In rev-vdW-DF2 its top was over 0.1 eV lower (about 14% of a typical barrier) in 24, and that much higher in 11. Only 10 of the lower ones were converged saddles that lead to the products, and those were at most 0.5 eV lower.", "As a test of the program alone, VASP made r²SCAN+rVV10 single points on the same structures for 1099 steps of smaller fragments without spin. Its barriers differed from our DFT code's by a mean 0.004 eV (0.6% of their mean size), and by at most 0.03."], "outcome": "The top is a saddle that was converged on DFT's forces, with a negative curvature along its mode. DFT relaxations from its two sides gave the structures before and after it. Those could stop at 0.05 eV/Å, so either may be a shelf and no true minimum.", "top_above_the_reactants_eV": {"rev-vdW-DF2": 0.33, "r²SCAN+rVV10": 0.47, "optB88-vdW": 0.32, "RPBE": 0.42, "range": "0.15 eV, 39% of their mean size (0.15 eV without RPBE)"}, "reaction_energy_eV": {"rev-vdW-DF2": -0.37, "r²SCAN+rVV10": -0.37, "optB88-vdW": -0.29, "RPBE": -0.03, "range": "0.34 eV, 128% of their mean size (0.08 eV without RPBE)", "signs": "too near zero to tell"}, "rates": {"about": "By transition-state theory, at kT/h over the highest in free energy of the top and the two sides, with no tunnelling, diffusion or count of equivalent paths. Where two fragments meet, a constant is per site, and is to be multiplied by both coverages. The adsorbate's atoms vibrate harmonically on a rigid slab, with imaginary modes and those under 50 cm⁻¹ raised to that, which understates the entropy of what is loosely bound.", "°C": [200, 300, 400], "forward": {"rev-vdW-DF2_zero_point_change_to_the_top_eV": -0.04, "rev-vdW-DF2_prefactor_over_the_top_at_300_°C_per_s": "9.4e+12", "log10_rate_constant_per_s": {"rev-vdW-DF2": [9.8, 10.4, 10.8], "r²SCAN+rVV10": [8.4, 9.2, 9.8], "optB88-vdW": [10.0, 10.6, 11.0], "RPBE": [8.8, 9.6, 10.1], "range": [1.6, 1.4, 1.2], "range_without_RPBE": [1.6, 1.4, 1.2]}}, "backward": {"rev-vdW-DF2_zero_point_change_to_the_top_eV": -0.03, "rev-vdW-DF2_prefactor_over_the_top_at_300_°C_per_s": "1.4e+14", "log10_rate_constant_per_s": {"rev-vdW-DF2": [6.9, 8.3, 9.2], "r²SCAN+rVV10": [5.5, 7.1, 8.2], "optB88-vdW": [7.9, 9.1, 9.9], "RPBE": [9.5, 10.4, 11.0], "range": [4.0, 3.3, 2.8], "range_without_RPBE": [2.4, 2.0, 1.7]}}}, "in_rev-vdW-DF2": {"apart": {"cyclo[CH(Si)CHCHCHCH]*": "Si to 2 Mo and 2 Si; C to 1 Mo (×2)", "(Cp)*": "C to 1 Mo (×3); C to 1 Si (×2)", "Si*": "Si to 2 Mo and 2 Si"}, "along_the_path": {"before": {"eV_against_the_top_on_the_structures_mesh": -0.1, "parting_Si1–C2_Å": 2.05, "bonded": "Si to 2 Mo and 2 Si; C to 1 Mo (×2)"}, "top": {"eV_against_the_top_on_the_structures_mesh": 0.0, "parting_Si1–C2_Å": 2.51, "bonded": "Si to 2 Mo and 2 Si; C to 1 Mo"}, "after": {"eV_against_the_top_on_the_structures_mesh": -0.14, "parting_Si1–C2_Å": 3.21, "bonded": "Si to 2 Mo and 2 Si; C to 1 Mo (×2)"}}, "at_the_top": {"bonds_to_the_slab_Å": {"Si1–Si(s)": [2.26, 2.33], "Si1–Mo(s)": [2.74, 2.86], "C6–Mo(s)": [2.4]}, "own_bonds_Å": {"C2–C4": 1.43, "C4–C6": 1.43, "C6–C8": 1.46, "C2–C10": 1.44, "C8–C10": 1.38}, "bader_charge_e": -0.23, "bader_charges_e": {"Si1": 0.14, "C2": -0.14, "C4": -0.1, "C6": -0.2, "C8": -0.07, "C10": -0.04}, "work_function_eV": {"clean": 4.45, "with_it": 4.39}, "d_band_centre_of_the_bonded_atoms_when_clean_eV": -0.11, "largest_move_of_a_slab_atom_Å": 0.25, "wavenumbers_cm-1": "90i 71 79 82 144 157 243 267 341 570 581 709 716 734 786 809 843 869 971 987 1030 1041 1086 1230 1298 1312 1377 1446 3083 3097 3104 3117 3125", "structure_Å": "Si1 0.00 0.00 1.66; C2 -0.66 1.86 3.22; H3 -0.95 1.02 3.85; C4 -1.62 2.74 2.62; H5 -2.70 2.59 2.65; C6 -0.99 4.00 2.38; H7 -1.54 4.94 2.49; C8 0.39 3.86 2.83; H9 1.14 4.65 2.80; C10 0.57 2.59 3.34; H11 1.50 2.19 3.73; Si(s) -0.31 1.36 -0.12; Si(s) 0.62 -1.55 0.02; Mo(s) -1.97 -0.84 -0.05; Mo(s) 2.20 0.65 -0.05; Mo(s) -1.20 3.68 0.00"}}, "run_times": ["a search for a fragment's poses with the learned potential PET-MAD (95 atoms): 579 s on 16 vCPUs (AMD EPYC).", "a search for a step's saddles with the learned potential PET-MAD (95 atoms): 733 s on 16 vCPUs (AMD EPYC).", "rev-vdW-DF2 search for a saddle and its ends in our DFT code, with the learned potential PET-MAD choosing the steps (95 atoms): 451 s on 16 vCPUs (AMD EPYC).", "rev-vdW-DF2 relaxation of a slab in our DFT code (84 atoms): 23 s on 16 vCPUs (AMD EPYC).", "rev-vdW-DF2 single point on a slab in our DFT code, with a search for lower electronic states, 3 runs (84 to 95 atoms): 23 to 316 s each on 16 vCPUs (AMD EPYC).", "r²SCAN+rVV10 single point on a slab in our DFT code, with a search for lower electronic states, 2 runs (84 to 95 atoms): 89 to 189 s each on 16 vCPUs (AMD EPYC).", "optB88-vdW single point on a slab in our DFT code, with a search for lower electronic states, 2 runs (84 to 95 atoms): 34 to 63 s each on 16 vCPUs (AMD EPYC, Intel Xeon).", "RPBE single point on a slab in our DFT code, with a search for lower electronic states, 2 runs (84 to 95 atoms): 37 to 54 s each on 16 vCPUs (AMD EPYC).", "searches for saddles and their ends with a learned potential, and not DFT (95 atoms): 28 s on one shared H100.", "rev-vdW-DF2 force constants of an adsorbate by finite differences in our DFT code, 2 runs (95 atoms): 825 to 1,748 s each on 16 vCPUs (AMD EPYC, Intel Xeon)."]}